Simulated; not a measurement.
{"formula": "Mg2SiSe4", "space_group": "Pnma", "property": "infrared spectrum", "method": {"name": "r²SCAN, from the harmonic vibrations at Γ and the Born charges", "program": "dft", "known_error": "In our tests of r²SCAN on 200 measured infrared and Raman lines of 41 crystals, half of the frequencies were within 1.6% and nine in ten within 7%, soft ones worst, but no intensity was compared with a measurement."}, "notes": ["By symmetry, the optical modes are 11Ag + 7B1g + 11B2g + 7B3g, seen in Raman spectra alone; 13B1u + 9B2u + 13B3u, seen in infrared spectra alone; and 10Au, seen in neither.", "Only a few kinds of bond are examined in naming a mode's motion, so it may also stretch others.", "The lines are at their harmonic, transverse frequencies. Stability away from Γ wasn't calculated. Intensities are areas, averaged over directions and for a mole of the formula as it's written. A relative one has the largest as 100, and is null where symmetry forbids the line. Brackets give the direction of the field that is absorbed. Only the main shares of the kinetic energy are given.", "The remaining notes are on the crystal's structure and ground state.", "The gap in r²SCAN is typically 20 to 30% too narrow, by our tests."], "structure": {"cell": {"a": 13.405, "b": 7.831, "c": 6.254}, "sites": [["Mg", "4a", 0, 0, 0], ["Mg", "4c", 0.2318, 0.25, 0.4939], ["Si", "4c", 0.4111, 0.25, 0.9045], ["Se", "4c", 0.0677, 0.25, 0.7431], ["Se", "4c", 0.4076, 0.25, 0.2646], ["Se", "8d", 0.1673, 0.5212, 0.2491]], "relaxed_in": "r²SCAN", "starting_structure": "a calculated one from the Materials Project"}, "values": {"infrared_active_lines": 35, "strongest_line_cm-1": 250, "its_intensity_km_per_mol": 375, "total_intensity_km_per_mol": 2621, "highest_polar_longitudinal_frequency_cm-1": 471, "lines": [{"frequency_cm-1": 45, "symmetry": "Au", "relative_intensity": null, "raman_active": false, "kinetic_energy": "Se 84%", "motion": "shifts SiSe₄ groups"}, {"frequency_cm-1": 54, "symmetry": "B3u (∥ a)", "relative_intensity": 0, "raman_active": false, "kinetic_energy": "Se 80%", "motion": "shifts SiSe₄ groups"}, {"frequency_cm-1": 62, "symmetry": "B3g", "relative_intensity": null, "raman_active": true, "kinetic_energy": "Se 76%, Mg 20%"}, {"frequency_cm-1": 68, "symmetry": "Ag", "relative_intensity": null, "raman_active": true, "kinetic_energy": "Se 81%", "motion": "shifts SiSe₄ groups"}, {"frequency_cm-1": 68, "symmetry": "Au", "relative_intensity": null, "raman_active": false, "kinetic_energy": "Se 82%, Mg 18%", "motion": "turns SiSe₄ groups"}, {"frequency_cm-1": 69, "symmetry": "B2u (∥ b)", "relative_intensity": 1, "raman_active": false, "kinetic_energy": "Se 79%, Mg 20%", "motion": "turns SiSe₄ groups"}, {"frequency_cm-1": 82, "symmetry": "B1u (∥ c)", "relative_intensity": 0, "raman_active": false, "kinetic_energy": "Se 84%", "motion": "shifts SiSe₄ groups"}, {"frequency_cm-1": 84, "symmetry": "B2g", "relative_intensity": null, "raman_active": true, "kinetic_energy": "Se 86%", "motion": "shifts SiSe₄ groups"}, {"frequency_cm-1": 84, "symmetry": "B1g", "relative_intensity": null, "raman_active": true, "kinetic_energy": "Se 93%"}, {"frequency_cm-1": 87, "symmetry": "Ag", "relative_intensity": null, "raman_active": true, "kinetic_energy": "Se 83%", "motion": "shifts SiSe₄ groups"}, {"frequency_cm-1": 88, "symmetry": "B2u (∥ b)", "relative_intensity": 0, "raman_active": false, "kinetic_energy": "Se 74%, Mg 26%", "motion": "turns SiSe₄ groups"}, {"frequency_cm-1": 91, "symmetry": "Au", "relative_intensity": null, "raman_active": false, "kinetic_energy": "Se 69%, Mg 27%"}, {"frequency_cm-1": 93, "symmetry": "B1u (∥ c)", "relative_intensity": 0, "raman_active": false, "kinetic_energy": "Se 77%, Mg 21%", "motion": "turns SiSe₄ groups"}, {"frequency_cm-1": 96, "symmetry": "B2g", "relative_intensity": null, "raman_active": true, "kinetic_energy": "Se 83%", "motion": "shifts SiSe₄ groups"}, {"frequency_cm-1": 98, "symmetry": "B3g", "relative_intensity": null, "raman_active": true, "kinetic_energy": "Se 94%", "motion": "turns SiSe₄ groups"}, {"frequency_cm-1": 101, "symmetry": "B1g", "relative_intensity": null, "raman_active": true, "kinetic_energy": "Se 93%"}, {"frequency_cm-1": 103, "symmetry": "B2u (∥ b)", "relative_intensity": 6, "raman_active": false, "kinetic_energy": "Se 66%, Mg 33%", "motion": "bends SiSe₄ groups"}, {"frequency_cm-1": 107, "symmetry": "B3g", "relative_intensity": null, "raman_active": true, "kinetic_energy": "Se 92%", "motion": "turns SiSe₄ groups"}, {"frequency_cm-1": 109, "symmetry": "Ag", "relative_intensity": null, "raman_active": true, "kinetic_energy": "Se 96%"}, {"frequency_cm-1": 111, "symmetry": "B2g", "relative_intensity": null, "raman_active": true, "kinetic_energy": "Se 95%", "motion": "turns SiSe₄ groups"}, {"frequency_cm-1": 113, "symmetry": "B3u (∥ a)", "relative_intensity": 0, "raman_active": false, "kinetic_energy": "Se 87%", "motion": "turns SiSe₄ groups"}, {"frequency_cm-1": 114, "symmetry": "B1g", "relative_intensity": null, "raman_active": true, "kinetic_energy": "Se 94%", "motion": "turns SiSe₄ groups"}, {"frequency_cm-1": 119, "symmetry": "Ag", "relative_intensity": null, "raman_active": true, "kinetic_energy": "Se 88%"}, {"frequency_cm-1": 119, "symmetry": "B1u (∥ c)", "relative_intensity": 0, "raman_active": false, "kinetic_energy": "Se 75%, Mg 18%", "motion": "bends SiSe₄ groups"}, {"frequency_cm-1": 119, "symmetry": "Au", "relative_intensity": null, "raman_active": false, "kinetic_energy": "Se 83%"}, {"frequency_cm-1": 122, "symmetry": "B3u (∥ a)", "relative_intensity": 4, "raman_active": false, "kinetic_energy": "Se 71%, Mg 24%", "motion": "bends SiSe₄ groups"}, {"frequency_cm-1": 125, "symmetry": "B3g", "relative_intensity": null, "raman_active": true, "kinetic_energy": "Se 89%", "motion": "bends SiSe₄ groups"}, {"frequency_cm-1": 125, "symmetry": "Au", "relative_intensity": null, "raman_active": false, "kinetic_energy": "Se 82%", "motion": "bends SiSe₄ groups"}, {"frequency_cm-1": 126, "symmetry": "B1u (∥ c)", "relative_intensity": 0, "raman_active": false, "kinetic_energy": "Se 71%, Mg 22%", "motion": "bends SiSe₄ groups"}, {"frequency_cm-1": 134, "symmetry": "B2g", "relative_intensity": null, "raman_active": true, "kinetic_energy": "Se 94%", "motion": "bends SiSe₄ groups"}, {"frequency_cm-1": 134, "symmetry": "B1g", "relative_intensity": null, "raman_active": true, "kinetic_energy": "Se 98%", "motion": "bends SiSe₄ groups"}, {"frequency_cm-1": 135, "symmetry": "B2u (∥ b)", "relative_intensity": 0, "raman_active": false, "kinetic_energy": "Se 88%", "motion": "bends SiSe₄ groups"}, {"frequency_cm-1": 143, "symmetry": "Ag", "relative_intensity": null, "raman_active": true, "kinetic_energy": "Se 76%, Mg 19%", "motion": "bends SiSe₄ groups"}, {"frequency_cm-1": 145, "symmetry": "B2g", "relative_intensity": null, "raman_active": true, "kinetic_energy": "Se 90%", "motion": "bends SiSe₄ groups"}, {"frequency_cm-1": 146, "symmetry": "B3u (∥ a)", "relative_intensity": 0, "raman_active": false, "kinetic_energy": "Se 78%", "motion": "bends SiSe₄ groups"}, {"frequency_cm-1": 153, "symmetry": "B1g", "relative_intensity": null, "raman_active": true, "kinetic_energy": "Se 86%", "motion": "bends SiSe₄ groups"}, {"frequency_cm-1": 161, "symmetry": "B3g", "relative_intensity": null, "raman_active": true, "kinetic_energy": "Se 96%", "motion": "bends SiSe₄ groups"}, {"frequency_cm-1": 162, "symmetry": "B1u (∥ c)", "relative_intensity": 2, "raman_active": false, "kinetic_energy": "Se 71%, Mg 24%", "motion": "bends SiSe₄ groups"}, {"frequency_cm-1": 168, "symmetry": "B3u (∥ a)", "relative_intensity": 0, "raman_active": false, "kinetic_energy": "Se 82%", "motion": "bends SiSe₄ groups"}, {"frequency_cm-1": 171, "symmetry": "Ag", "relative_intensity": null, "raman_active": true, "kinetic_energy": "Se 72%, Mg 23%", "motion": "bends SiSe₄ groups"}, {"frequency_cm-1": 188, "symmetry": "B2u (∥ b)", "relative_intensity": 13, "raman_active": false, "kinetic_energy": "Mg 75%, Se 25%", "motion": "stretches Mg–Se"}, {"frequency_cm-1": 190, "symmetry": "Au", "relative_intensity": null, "raman_active": false, "kinetic_energy": "Mg 69%, Se 30%", "motion": "stretches Mg–Se"}, {"frequency_cm-1": 193, "symmetry": "B3u (∥ a)", "relative_intensity": 2, "raman_active": false, "kinetic_energy": "Mg 60%, Se 39%", "motion": "stretches Mg–Se"}, {"frequency_cm-1": 194, "symmetry": "B3g", "relative_intensity": null, "raman_active": true, "kinetic_energy": "Mg 64%, Se 36%", "motion": "stretches Mg–Se"}, {"frequency_cm-1": 195, "symmetry": "B2g", "relative_intensity": null, "raman_active": true, "kinetic_energy": "Se 92%", "motion": "bends SiSe₄ groups"}, {"frequency_cm-1": 200, "symmetry": "B1g", "relative_intensity": null, "raman_active": true, "kinetic_energy": "Mg 81%, Se 19%", "motion": "stretches Mg–Se"}, {"frequency_cm-1": 200, "symmetry": "B2u (∥ b)", "relative_intensity": 56, "raman_active": false, "kinetic_energy": "Mg 61%, Se 38%", "motion": "stretches Mg–Se"}, {"frequency_cm-1": 201, "symmetry": "Au", "relative_intensity": null, "raman_active": false, "kinetic_energy": "Mg 72%, Se 28%", "motion": "stretches Mg–Se"}, {"frequency_cm-1": 203, "symmetry": "B1u (∥ c)", "relative_intensity": 76, "raman_active": false, "kinetic_energy": "Mg 56%, Se 43%", "motion": "stretches Mg–Se"}, {"frequency_cm-1": 212, "symmetry": "B2u (∥ b)", "relative_intensity": 0, "raman_active": false, "kinetic_energy": "Mg 78%, Se 22%", "motion": "stretches Mg–Se"}, {"frequency_cm-1": 212, "symmetry": "Ag", "relative_intensity": null, "raman_active": true, "kinetic_energy": "Mg 64%, Se 35%", "motion": "stretches Mg–Se"}, {"frequency_cm-1": 213, "symmetry": "B1u (∥ c)", "relative_intensity": 2, "raman_active": false, "kinetic_energy": "Se 54%, Mg 45%", "motion": "stretches Mg–Se"}, {"frequency_cm-1": 215, "symmetry": "B2g", "relative_intensity": null, "raman_active": true, "kinetic_energy": "Mg 63%, Se 37%", "motion": "stretches Mg–Se"}, {"frequency_cm-1": 217, "symmetry": "B1u (∥ c)", "relative_intensity": 4, "raman_active": false, "kinetic_energy": "Mg 68%, Se 32%", "motion": "stretches Mg–Se"}, {"frequency_cm-1": 217, "symmetry": "B3u (∥ a)", "relative_intensity": 68, "raman_active": false, "kinetic_energy": "Mg 61%, Se 38%", "motion": "stretches Mg–Se"}, {"frequency_cm-1": 219, "symmetry": "Au", "relative_intensity": null, "raman_active": false, "kinetic_energy": "Mg 81%, Se 17%", "motion": "stretches Mg–Se"}, {"frequency_cm-1": 224, "symmetry": "B2g", "relative_intensity": null, "raman_active": true, "kinetic_energy": "Se 77%, Mg 23%", "motion": "stretches Si–Se symmetrically"}, {"frequency_cm-1": 225, "symmetry": "Ag", "relative_intensity": null, "raman_active": true, "kinetic_energy": "Se 69%, Mg 31%", "motion": "stretches Si–Se symmetrically"}, {"frequency_cm-1": 229, "symmetry": "B3u (∥ a)", "relative_intensity": 51, "raman_active": false, "kinetic_energy": "Mg 51%, Se 48%", "motion": "stretches Mg–Se"}, {"frequency_cm-1": 232, "symmetry": "B1u (∥ c)", "relative_intensity": 3, "raman_active": false, "kinetic_energy": "Mg 64%, Se 31%", "motion": "stretches Mg–Se"}, {"frequency_cm-1": 234, "symmetry": "Ag", "relative_intensity": null, "raman_active": true, "kinetic_energy": "Se 67%, Mg 32%", "motion": "stretches Mg–Se"}, {"frequency_cm-1": 245, "symmetry": "B3u (∥ a)", "relative_intensity": 21, "raman_active": false, "kinetic_energy": "Mg 71%, Se 26%", "motion": "stretches Mg–Se"}, {"frequency_cm-1": 250, "symmetry": "B1u (∥ c)", "relative_intensity": 100, "raman_active": false, "kinetic_energy": "Mg 54%, Se 44%", "motion": "stretches Mg–Se"}, {"frequency_cm-1": 250, "symmetry": "B3u (∥ a)", "relative_intensity": 0, "raman_active": false, "kinetic_energy": "Mg 62%, Se 37%", "motion": "stretches Mg–Se"}, {"frequency_cm-1": 255, "symmetry": "B2u (∥ b)", "relative_intensity": 67, "raman_active": false, "kinetic_energy": "Mg 88%", "motion": "stretches Mg–Se"}, {"frequency_cm-1": 256, "symmetry": "Au", "relative_intensity": null, "raman_active": false, "kinetic_energy": "Mg 89%", "motion": "stretches Mg–Se"}, {"frequency_cm-1": 279, "symmetry": "B2g", "relative_intensity": null, "raman_active": true, "kinetic_energy": "Mg 86%", "motion": "stretches Mg–Se"}, {"frequency_cm-1": 286, "symmetry": "B3u (∥ a)", "relative_intensity": 10, "raman_active": false, "kinetic_energy": "Mg 92%", "motion": "stretches Mg–Se"}, {"frequency_cm-1": 298, "symmetry": "B1u (∥ c)", "relative_intensity": 0, "raman_active": false, "kinetic_energy": "Mg 94%", "motion": "stretches Mg–Se"}, {"frequency_cm-1": 391, "symmetry": "B3g", "relative_intensity": null, "raman_active": true, "kinetic_energy": "Si 82%, Se 17%", "motion": "stretches Si–Se antisymmetrically"}, {"frequency_cm-1": 391, "symmetry": "B2u (∥ b)", "relative_intensity": 71, "raman_active": false, "kinetic_energy": "Si 80%, Se 18%", "motion": "stretches Si–Se antisymmetrically"}, {"frequency_cm-1": 394, "symmetry": "Ag", "relative_intensity": null, "raman_active": true, "kinetic_energy": "Si 83%, Se 17%", "motion": "stretches Si–Se antisymmetrically"}, {"frequency_cm-1": 398, "symmetry": "B2g", "relative_intensity": null, "raman_active": true, "kinetic_energy": "Si 82%, Se 17%", "motion": "stretches Si–Se antisymmetrically"}, {"frequency_cm-1": 404, "symmetry": "B1g", "relative_intensity": null, "raman_active": true, "kinetic_energy": "Si 80%, Se 17%", "motion": "stretches Si–Se antisymmetrically"}, {"frequency_cm-1": 415, "symmetry": "Au", "relative_intensity": null, "raman_active": false, "kinetic_energy": "Si 76%, Se 16%", "motion": "stretches Si–Se antisymmetrically"}, {"frequency_cm-1": 420, "symmetry": "B3u (∥ a)", "relative_intensity": 48, "raman_active": false, "kinetic_energy": "Si 76%, Se 16%", "motion": "stretches Si–Se antisymmetrically"}, {"frequency_cm-1": 435, "symmetry": "B1u (∥ c)", "relative_intensity": 18, "raman_active": false, "kinetic_energy": "Si 77%, Se 17%", "motion": "stretches Si–Se antisymmetrically"}, {"frequency_cm-1": 437, "symmetry": "Ag", "relative_intensity": null, "raman_active": true, "kinetic_energy": "Si 85%", "motion": "stretches Si–Se antisymmetrically"}, {"frequency_cm-1": 445, "symmetry": "B2g", "relative_intensity": null, "raman_active": true, "kinetic_energy": "Si 85%", "motion": "stretches Si–Se antisymmetrically"}, {"frequency_cm-1": 447, "symmetry": "B1u (∥ c)", "relative_intensity": 75, "raman_active": false, "kinetic_energy": "Si 83%", "motion": "stretches Si–Se antisymmetrically"}, {"frequency_cm-1": 465, "symmetry": "B3u (∥ a)", "relative_intensity": 0, "raman_active": false, "kinetic_energy": "Si 83%", "motion": "stretches Si–Se antisymmetrically"}]}, "ground_state": {"method": "r²SCAN", "program": "dft", "energy_above_hull_meV_per_atom": 0, "magnetic_order": "none"}, "notes_on_the_results": {"notes": ["The Born charges, as means over directions and each element's atoms, are 2.38 for Mg, 2.50 for Si and −1.82 for Se. A line's dipole needn't follow from the mean Born charges, since their principal values run from 1.45 to 2.83 for Mg, from 2.06 to 3.18 for Si and from −2.87 to −1.31 for Se."]}, "run_times": {"this_property": ["r²SCAN DFPT Γ-point phonons, permittivity and Born charges with their ground state (28 atoms, 24 k-points, further k-points of its own for the field's response): 3.7 min on 16 vCPUs (AMD EPYC)."]}}